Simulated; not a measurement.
{"formula": "Sr2LaGa4", "space_group": "Immm", "property": "plasma frequency and Fermi velocity", "method": {"name": "r²SCAN", "program": "The DFT code and BoltzTraP2 26.3.1", "known_error": "In our tests on 28 metals, its plasma frequencies missed the measured ones by 13% in the median and were mostly too high, most of all in the magnets Fe and FeSn, at 1.7 and 2.6 times the measured."}, "notes": ["BoltzTraP2 interpolated the bands from 1296 irreducible k-points. The sums over the Fermi surface are at 300 K, without spin–orbit coupling. The plasma frequency is Drude's, unscreened. All electrons are taken to have one mean free path λ, which isn't calculated. Correlations that make electrons heavier are left out."], "values": {"plasma_frequency_eV": 2.35, "rms_fermi_velocity_1e5_m_per_s": 3.33, "resistivity_times_mean_free_path_1e-16_ohm_m2": 31.2, "lowest_plasma_frequency_eV": 1.18, "highest_plasma_frequency_eV": 2.95, "resistivity_times_mean_free_path_along_best_axis_1e-16_ohm_m2": 21.3, "resistivity_times_mean_free_path_along_worst_axis_1e-16_ohm_m2": 113}, "structure": {"cell": {"a": 4.341, "b": 4.585, "c": 19.645}, "sites": [["Sr", "4i", 0, 0, 0.1826], ["La", "2b", 0, 0.5, 0.5], ["Ga", "4i", 0, 0, 0.3696], ["Ga", "4j", 0.5, 0, 0.4372]], "relaxed_in": "r²SCAN", "starting_structure": "a calculated one from the Alexandria database"}, "ground_state": {"method": "r²SCAN", "program": "dft", "energy_above_hull_meV_per_atom": 15, "magnetic_order": "none"}, "notes_on_the_results": {"notes": ["The plasma frequency is 2.95 eV along b, 2.55 along a and 1.18 along c, with a root mean square of 2.35. On their own k-mesh, these sums have 0.53 states per eV and atom at the Fermi level.", "The resistivity times λ is 21.3 × 10⁻¹⁶ Ω m² along b, 24.8 along a and 113 along c, with a harmonic mean of 31.2."]}, "run_times": {"this_property": ["r²SCAN single point with band energies (7 atoms, 243 k-points, bands at 82 k-points): 25 s on 4 vCPUs (AMD EPYC).", "r²SCAN single point with band energies, 6 runs (7 atoms, 243 k-points): from 9 s (bands at 192 k-points) to 38 s (bands at 320 k-points) on 16 vCPUs, summing to 2.1 min.", "BoltzTraP2, band interpolation and Boltzmann transport, 4 runs (7 atoms, 5 bands): from 3 s (484 irreducible k-points) to 12 s (1,296 irreducible k-points) on 4 vCPUs (AMD EPYC), summing to 23 s.", "Together these used 36 vCPU-minutes."]}}